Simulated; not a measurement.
{"series": "Impurities in place of O in the middle of the oxide, in a stack of amorphous SiO₂ between TaN(001) electrodes with 4.0 more O per nm², by the element", "what_changes": "the element", "about": "These values are gathered from the members' own records, and the series may have further members that aren't given here. A pair of members is compared in the methods that have both. The methods disagree on it if two put it in opposite orders, each by more than any stated margin, and it's otherwise too close to tell if one is within that margin. Signs are counted likewise. A percentage is null where the mean size is within the margin. Agreement between methods doesn't show that they're right.", "quantities": [{"quantity": "the formation energy at the electrode's Fermi level, with atoms from their elements, in eV", "methods_and_checks": ["Plane-wave PAW DFT, with waves that fade out about a cutoff of 510 eV and end at 561, a shifted 2×2×1 k-mesh and 0.2 eV of Gaussian smearing, extrapolated to none. The meta-GGA r²SCAN relaxed all the atoms, and so did the screened hybrid HSE06 for a defect that was put over 3.5 Å into the oxide. The other values, with the meta-GGA LAK's and the GGA PBEsol's, are single points on r²SCAN's structures. Each functional's last run had a search for lower electronic states, and a free spin unless a note says otherwise. A hybrid gives the oxide the widest gap of these, and is the least suited to the metal. Against 10 measured barriers for electrons, in stacks with stoichiometric interfaces, HSE06 was 1.34 eV off on average (42% of their size), mostly too low. That failed our check, as it did no better between like cases than predicting no change. Against 8 measured barriers for electrons, in stacks with oxidised interfaces, HSE06 was 0.80 eV off on average (25% of their size), mostly too low. That failed our check, as it did no better between like cases than predicting no change. A defect's shift of the barrier had the measured sign in 9 of 9 cases in HSE06, as a median over sites, though 7 of those medians were under 0.1 eV. No formation energy or size of a shift was checked. The cell is neutral, so any charge on the defect comes from the electrodes, whose Fermi level sets it. Every value is for this cell's 8.0 × 10¹³ defects per cm², with no correction to a lone defect. Inside the oxide that density favours smaller charges, lowers a positive defect's levels and raises a negative one's. No value has vibrations or temperature. The site lies 9.3 Å from the electrode's outer plane at interface 1, in the amorphous SiO₂, where O224 had two Si."], "members": [{"member": "F", "note": "Its charge state is +1 in HSE06 and r²SCAN and 0 in LAK. In LAK charge +1 is only 0.06 eV higher, and may well be the lower for a lone defect. By a continuum model that is good to about a factor of two, with a charge of +1 its periodic copies raise the formation energy by roughly 0.3 eV, against a lone defect's between the same electrodes.", "HSE06": 1.9, "LAK": 2.06, "r²SCAN": 2.03}, {"member": "N", "HSE06": 5.25, "LAK": 4.86, "r²SCAN": 4.98}], "agreement": {"margin": 0.05, "all methods": {"on_each_member's_sign": {"agree": 2, "disagree": 0}, "on_each_pair's_order": {"agree": 1, "disagree": 0}}, "LAK against HSE06": {"on_each_member's_sign": {"agree": 2, "disagree": 0}, "on_each_pair's_order": {"agree": 1, "disagree": 0}, "mean_difference": -0.115, "mean_absolute_difference_as_percent_of_the_mean_size": 7.7, "mean_absolute_difference_in_changes_between_members_as_percent_of_their_mean_size": 16.4}, "r²SCAN against HSE06": {"on_each_member's_sign": {"agree": 2, "disagree": 0}, "on_each_pair's_order": {"agree": 1, "disagree": 0}, "mean_difference": -0.07, "mean_absolute_difference_as_percent_of_the_mean_size": 5.6, "mean_absolute_difference_in_changes_between_members_as_percent_of_their_mean_size": 11.9}}}]}